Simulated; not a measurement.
{"formula": "La6AgIn2", "space_group": "P-62m", "property": "magnetic moments under pressure", "method": {"name": "r²SCAN, from cells of slightly less and more volume with the shape and atoms relaxed, at 0 K", "program": "dft", "known_error": "In our tests of r²SCAN on three strongly magnetic metals, the net moment's fall with pressure was within 12% of the measured one in two of them, but three times too small in YFe₂, and in 29 crystals whose d ln m/d ln V was 1 or more, another meta-GGA found no magnetic order in half, and typically differed by a factor of two in the rest."}, "notes": ["The remaining notes are on the crystal's structure and ground state.", "r²SCAN can give a metal moments that are too large, or that the real one lacks, and can choose the wrong order."], "caution": "The crystal's structure or ground state is in some doubt; see the notes after the results.", "structure": {"cell": {"a": 9.307, "c": 3.934}, "sites": [["La", "3f", 0.4006, 0, 0], ["La", "3g", 0.7368, 0, 0.5], ["Ag", "1a", 0, 0, 0], ["In", "2d", "1/3", "2/3", 0.5]], "relaxed_in": "r²SCAN", "starting_structure": "a calculated one from the Alexandria database"}, "values": {"log_moment_slope_with_log_volume": 2.53, "hydrostatic_bulk_modulus_GPa": 34.7}, "ground_state": {"method": "r²SCAN", "program": "dft", "energy_above_hull_meV_per_atom": 42, "magnetic_order": "ferrimagnetic", "kind_of_order_is_decided_in_this_method": false}, "notes_on_the_results": {"notes": ["With 2% less and more volume (steps of 0.02 in ln V), and the shape and atoms relaxed, in the same magnetic order, the pressure changes by +0.71 and −0.68 GPa, which is a bulk modulus of 34.7 GPa. Each 1% of volume changes a by 0.21% and c by 0.59%.", "The integral of the spin density's size, which is 0.24 μB per atom, changes by −5.19% when squeezed and by +4.93% when stretched, so d ln m/d ln V is 2.53. The net moment changes by −0.121 and +0.125 μB per formula unit.", "The remaining notes are on the crystal's structure and ground state.", "The magnetic order is undecided, since a rougher run with opposed spins, which are slight within the atomic spheres, ended near or below parallel spins and wasn't followed up.", "In its magnetic order, a distortion shifts atoms by up to 0.03 Å, which is averaged out in the structure that is given."]}, "run_times": {"this_property": ["r²SCAN relaxation in a fixed cell, 6 runs (9 atoms, 320 k-points, spin-polarised): from 2.5 min (4 steps) to 6.2 min (2 steps) on 16 vCPUs, summing to 23 min."]}}